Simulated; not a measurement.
{"formula": "BaY2ZnO5", "space_group": "Pnma", "property": "the electronic and static permittivities, Born charges and optical vibrations at Γ", "method": {"name": "the dielectric response, starting from the crystal as relaxed in PBE", "program": "our DFT code", "run_in": "PBE", "as_run": ["Our DFT code calculated the response to a field and the vibrations at Γ by perturbation theory in PBE, for the relaxed crystal."], "by_quantity": ["birefringence: PBE, of the electrons alone, at long wavelengths; in size", "refractive index: PBE, of the electrons alone, at long wavelengths"], "in_general": "Perturbation theory gives the electronic permittivity and, except in most magnets, the Born charges. Where it can't take the ground state's functional, another stands in. Harmonic vibrations give the ions' part. Against measurements, r²SCAN's electronic permittivity was typically 5% off (HSE06's 2%), at worst 31% high or 66% low, and the top frequency 3%. Across 120 crystals, r²SCAN's static permittivity was typically 4% off below 20, and 21% above. Our DFT code gives the electrons' response and force constants. A repeat uses VASP. Our own scripts take slopes where runs give only forces or Berry phases, impose symmetry and sum rules, find the modes, and apply Gonze and Lee's formulas."}, "notes": ["Our DFT code calculated the response to a field and the vibrations at Γ by perturbation theory in PBE, for the relaxed crystal."], "values": {"electronic_permittivity": 4.54, "static_permittivity": 23.5, "refractive_index": 2.13, "birefringence": 0.024, "lowest_optical_vibration_at_Γ_in_cm⁻¹": 52, "highest_vibration_at_Γ_without_the_longitudinal_shift_in_cm⁻¹": 573, "highest_vibration_at_Γ_with_the_longitudinal_shift_in_cm⁻¹": 574}, "structure": {"cell": {"a": 12.407, "b": 5.745, "c": 7.139}, "sites": [["Ba", "4c", 0.1012, 0.25, 0.0773], ["Y", "4c", 0.2081, 0.25, 0.6182], ["Y", "4c", 0.4256, 0.25, 0.8991], ["Zn", "4c", 0.3504, 0.25, 0.3082], ["O", "4c", 0.4003, 0.25, 0.5739], ["O", "8d", 0.0661, 0.5018, 0.6633], ["O", "8d", 0.2245, 0.4992, 0.3572]], "relaxed_in": "PBE", "starting_structure": "a measured one from the Crystallography Open Database"}, "notes_on_the_results": {"notes": ["Electronic permittivity ε∞, with the ions held: 4.58 along a, 4.55 along b and 4.48 along c, with a mean of 4.54. Well below the gap and above the vibrations, the mean gives a refractive index of 2.130, and the birefringence is 0.024.", "Born charges in e, as means over directions, with their range over an element's sites: Ba +2.80, Y +3.69 to +3.83, Zn +2.09, O −2.51 to −2.44.", "Static permittivity, with the ions free and the cell held: 22.1 along a, 26.1 along b and 22.3 along c, with a mean of 23.5. Of the 19.0 that the ions add to the mean, 2.06 comes from the vibration at 194 cm⁻¹ (kinetic energy 89% O), 2.04 from that at 85 cm⁻¹ (56% O and 34% Ba) and 1.80 from that at 286 cm⁻¹ (55% Y and 40% O). The lowest vibration that adds 0.1 or more is at 67 cm⁻¹ (82% Ba and 14% Y), and adds 0.30. The polar vibrations' mean frequency, weighted by what each adds and taken over inverse squares, is 135 cm⁻¹.", "Optical vibrations at Γ, without the longitudinal shift, run from 52 to 573 cm⁻¹, and number 105. The lowest one's kinetic energy is 34% Y, 30% O, 25% Ba and 11% Zn, and the highest one's 99% O. With the field that a long polar wave brings, the highest frequency in any direction is 574 cm⁻¹, and that vibration's kinetic energy is 91% O."]}, "run_times": {"this_calculation": ["Our DFT code, PBE DFPT Γ-point phonons, permittivity and Born charges with their ground state (36 atoms, 16 k-points, 72-point k-mesh for the field's response in a reduced basis): 18 min on 16 vCPUs (Intel Xeon)."]}}